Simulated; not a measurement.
{"formula": "K3O(NO2)", "space_group": "I4cm", "property": "dielectric response", "method": {"name": "r²SCAN perturbation theory, at 0 K", "program": "dft", "known_error": "In our tests against measurements, in r²SCAN, electronic permittivities of main-group and closed-shell compounds were typically 4% too high (65 crystals), and static ones under 20 were 4% off (85, mostly measured at room temperature)."}, "notes": ["In our tests on crystals that have gaps under 1.5 eV and no Pb or Bi, the electronic permittivity was up to 40% off.", "The indices and the reflectance, at normal incidence, hold well below the gap and above the vibrations, and the polarisability is by Clausius and Mossotti's relation. A single permittivity is a mean over directions, and the single index and the reflectance follow from the mean electronic permittivity. The principal indices are listed lowest first, and the birefringence is their spread.", "Tensors have x along a and y in the plane of a and b, and a Born tensor is that of the atom at its site's listed position, with a row for each direction of the field. An element's sites are numbered in the structure's order.", "The listed frequencies are harmonic, at Γ and transverse, with each degenerate set given once. Stability away from Γ wasn't calculated.", "The static permittivity is for a cell that keeps its shape, so it leaves out any part from a piezoelectric strain."], "caution": "Some of these results are doubtful; see the notes after them.", "structure": {"cell": {"a": 7.157, "c": 10.37}, "sites": [["K", "4a", 0, 0, 0], ["K", "8c", 0.1868, 0.6868, 0.2603], ["N", "4b", 0.5, 0, 0.0314], ["O", "4a", 0, 0, 0.2462], ["O", "8c", 0.1054, 0.6054, 0.9657]], "relaxed_in": "r²SCAN", "starting_structure": "a measured one from the Crystallography Open Database"}, "values": {"static_permittivity": 10.7, "electronic_permittivity": 5.19, "ionic_permittivity": 5.54, "refractive_index": 2.28, "principal_refractive_indices": [2.242, 2.294, 2.294], "birefringence": 0.052, "reflectance_below_the_gap": 0.152, "electronic_polarisability_Å3_per_formula_unit": 18.5, "static_permittivity_tensor": [[11.2, 0, 0], [0, 11.2, 0], [0, 0, 9.81]], "electronic_permittivity_tensor": [[5.26, 0, 0], [0, 5.26, 0], [0, 0, 5.03]], "born_charges_e": [{"site": "K1", "mean": 1.17, "tensor": [[1.14, 0.11, 0], [-0.11, 1.14, 0], [0, 0, 1.23]]}, {"site": "K2", "mean": 1.1, "tensor": [[1.11, -0.05, 0.05], [-0.05, 1.11, 0.05], [0.02, 0.02, 1.09]]}, {"site": "N", "mean": 1.03, "tensor": [[1.66, -1.38, 0], [-1.38, 1.66, 0], [0, 0, -0.23]]}, {"site": "O1", "mean": -2.37, "tensor": [[-2.39, 0.24, 0], [-0.24, -2.39, 0], [0, 0, -2.33]]}, {"site": "O2", "mean": -1.02, "tensor": [[-1.31, -0.59, 0.47], [-0.59, -1.31, 0.47], [-0.38, -0.38, -0.43]]}], "infrared_active_frequencies_cm-1": [50, 79, 86, 89, 104, 108, 115, 125, 140, 143, 211, 242, 269, 298, 804, 1230, 1255], "permittivity_that_each_adds": [0.05, 0.06, 0.12, 0.01, 0.13, 0.6, 0.92, 0.0, 0.73, 0.4, 0.65, 1.17, 0.59, 0.02, 0.01, 0.09, 0.0], "other_optical_frequencies_cm-1": [81, 102, 129, 132, 138, 141, 150, 211, 316, 804, 1221], "highest_polar_longitudinal_frequency_cm-1": 1255}, "ground_state": {"method": "r²SCAN", "program": "dft", "energy_above_hull_meV_per_atom": 22, "magnetic_order": "none"}, "notes_on_the_results": {"notes": ["The k-mesh may be coarse for the vibrations. It wasn't refined further, since a small error in their forces would change the static permittivity by under 4%.", "The least direct gap is only 0.41 eV in r²SCAN, whose gaps are usually too narrow, so the electronic permittivity and the figures that grow with it may be too large. In our tests r²SCAN's ε∞ was 7% above measurement in GaAs, but 29% in Cu₂O, whose band edge has d states.", "Of the 5.54 that the ions add to the mean permittivity, 1.17 comes from the vibration at 242 cm⁻¹ (kinetic energy 69% O and 30% K), 0.92 from that at 115 cm⁻¹ (39% K, 33% N and 28% O) and 0.73 from that at 140 cm⁻¹ (68% K and 29% O). The lowest vibration that adds 0.1 or more is at 86 cm⁻¹ (50% O, 30% N and 21% K), and adds 0.12. The polar vibrations' mean frequency, weighted by what each adds and taken over inverse squares, is 145 cm⁻¹. That leaves out those under 79 cm⁻¹, which together add only 0.05.", "The lowest optical vibration's kinetic energy is 92% K, and the highest one's 54% N and 46% O.", "The remaining notes are on the crystal's structure and ground state.", "In r²SCAN, a gap as narrow as this crystal's is often half the real one, or less."]}, "run_times": {"this_property": ["r²SCAN DFPT Γ-point phonons, permittivity and Born charges with their ground state (14 atoms, 144 k-points, further k-points of its own for the field's response): 1.8 min on 16 vCPUs (Intel Xeon)."]}}